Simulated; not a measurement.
{"material": "amorphous SiO₂/largely crystalline HfO₂ with an oxide layer of 75% Al and 25% Zr", "family": "dipole layers between amorphous silica and largely crystalline hafnia", "design": {"dopant": "Al", "codopant": "Zr", "share": 25}, "added_cations_1e14_per_cm2": {"Al": 5.44, "Zr": 1.81}, "method": "Learned potentials made this structure. NEP89 quenched the two films, and PET-MAD relaxed them, and then, with every mass set to 25 u, melted the middle of the stack at 5000 K, held it at 3200 K for 4.5 ps, cooled it to 1400 K in 9 ps and then to 100 K, and relaxed it. r²SCAN at 500 eV (PAW, Γ point, dipole correction) then relaxed it for up to 12 steps, towards 0.12 eV/Å. Atoms tagged 0 stayed where the potentials put them, and those tagged 2 moved as one body. The undoped stacks' and crystalline oxides' values were calculated beforehand in the DFT code, with the same PAW files. A threshold shift is the vacuum step of a blank, which is the same stack with a layer of HfO₂, less this stack's.", "check_against_measurements": "This method missed its check: for six elements, differences between mean shifts were 0.32 V off, where 0.25 was allowed and predicting no change gives 0.44. That supports a large change's direction, and not its size. The other quantities are unchecked. Measured with Al alone, in other stacks: +40 mV for each 10¹⁴/cm² (Suarez-Segovia et al., IEEE Electron Device Letters), and +0.12 V for 0.56 nm of its oxide (Zheng et al., IEEE Transactions on Electron Devices, 2022). No measured shift was compared for Zr.", "limits": "There is no silicon channel, gate metal or fixed charge, and the layer was put at the interface by hand. The potentials have no explicit long-range electrostatics. PET-MAD's energies favour large dipoles more than r²SCAN's do, so it probably exaggerates differences between layers. The slab's free faces can set its gap. The melt's height is fixed by an assumed volume for each oxide, which the added thickness mostly repeats.", "note": "This is one small glass. Its step scatters from glass to glass by 0.6 to 1.2 V, depending on the layer, so only the mean of many is a prediction. A state's shares are as the DFT code divides it among the atoms, and another division would give other shares.", "zero_of_the_shifts": "The blank only adds HfO₂ to HfO₂, which should shift nothing, yet its vacuum step lies 0.26 ± 0.05 V from that of the stack with no layer, for an unknown cause. So the zero of these shifts is unsure by about that much, and those from the blank were mostly more negative than the measured ones.", "threshold_shift_of_all_cells_V": {"mean": 0.137, "standard_error": 0.077, "cells": 126, "mean_from_the_stack_with_no_layer": 0.397}, "r2SCAN": {"vacuum_step_hafnia_less_silica_eV": -1.646, "slab_gap_eV": 4.336, "highest_filled_state_shares": {"Si": 0.03, "O": 0.96, "Hf": 0.0, "Zr": 0.0, "Al": 0.01}, "lowest_empty_state_shares": {"Si": 0.0, "O": 0.33, "Hf": 0.3, "Zr": 0.36, "Al": 0.01}, "threshold_shift_V": -0.133, "largest_force_left_eV_per_angstrom": 0.315, "dopants": {"Al": {"effective_coordination_number": 4.05, "oxygen_bond_angstrom": 1.784, "share_of_its_oxygens_on_Si": 0.24, "share_of_its_oxygens_on_Hf": 0.81}, "Zr": {"effective_coordination_number": 4.65, "oxygen_bond_angstrom": 2.044, "share_of_its_oxygens_on_Si": 0.0, "share_of_its_oxygens_on_Hf": 0.9}}, "Si_O_Si_bridges": 45, "oxygens_on_one_Si": 6, "O_O_bonds": 0}, "structure_from_the_learned_potentials": {"cell_angstrom": [10.5, 10.5, 29.0], "elements": "Si O O Si O O O O O O O O O O Si O O O O Si O Si O Si O O O Si O O Si O Si Si O O O O O Si O O Si Si Si Si Si O O O O O O Si Si O O O Si Si Si Si O O O O O O Si Si O O O O O Hf O O Hf Hf O O O Hf Hf O Hf O Hf O O Hf O O O O O O O O O O Hf Hf O Hf O Hf Hf Hf O O Hf O O O O O O O O Hf O O O O O O Hf O O Hf O Hf Hf O Hf O Hf Hf Hf O O O Zr Al O O O O O Zr O Al O Al O O Al O Al O O Al O", "tags": "011000001100101101111111010100100110011011101011111001101100001100000110122221121212221222111222221221211121111121112211121121211222111122212122111111111111111111111", "positions_angstrom": [[5.218, 5.362, 8.14], [2.43, 6.328, 11.161], [8.262, 4.203, 9.751], [4.324, 3.213, 6.251], [1.137, 1.319, 6.067], [6.629, 0.207, 6.27], [0.399, 10.289, 8.221], [4.559, 6.758, 7.581], [2.964, 4.088, 10.011], [4.234, 9.705, 13.674], [2.836, 3.386, 5.609], [2.194, 7.564, 6.797], [0.839, 8.419, 10.207], [7.838, 1.337, 8.387], [1.675, 3.271, 9.481], [9.57, 6.41, 10.152], [4.456, 1.588, 6.38], [6.958, 6.09, 11.099], [8.853, 5.003, 12.215], [9.449, 1.141, 12.405], [5.073, 5.711, 9.719], [4.657, 9.546, 9.542], [4.116, 10.167, 10.934], [6.731, 1.863, 11.918], [0.028, 6.51, 5.649], [8.861, 9.498, 9.497], [10.154, 7.907, 7.802], [1.504, 7.618, 11.484], [5.563, 3.87, 5.375], [4.366, 4.037, 7.674], [1.642, 2.177, 12.081], [4.326, 9.26, 6.428], [7.028, 4.199, 6.077], [9.572, 5.033, 9.275], [0.336, 6.949, 12.398], [3.38, 8.829, 8.793], [7.637, 2.713, 6.285], [5.712, 8.322, 9.88], [5.501, 1.409, 12.792], [1.472, 2.885, 6.346], [4.217, 4.756, 12.384], [5.769, 5.685, 14.37], [5.614, 6.91, 10.743], [0.607, 7.782, 6.479], [2.917, 4.787, 11.479], [0.201, 0.11, 6.6], [9.387, 6.515, 11.793], [6.616, 3.421, 11.52], [0.235, 1.962, 12.884], [8.066, 1.813, 12.888], [8.434, 7.703, 12.259], [1.792, 2.91, 7.937], [9.182, 0.542, 6.288], [7.611, 4.628, 11.179], [8.279, 0.513, 9.751], [9.522, 5.233, 7.698], [6.965, 0.767, 10.71], [1.542, 1.979, 10.464], [10.381, 8.952, 9.034], [7.81, 1.194, 6.785], [5.103, 0.162, 6.821], [3.623, 8.076, 7.368], [0.378, 4.202, 9.687], [9.449, 1.071, 10.786], [5.194, 0.178, 8.429], [0.514, 9.245, 5.765], [6.644, 5.122, 7.372], [0.252, 3.848, 5.873], [9.777, 5.136, 6.111], [3.305, 10.046, 12.341], [1.944, 3.749, 12.348], [8.309, 4.967, 5.389], [0.26, 4.478, 20.016], [5.464, 8.478, 21.8], [5.465, 5.759, 21.616], [1.967, 7.014, 23.197], [1.966, 5.76, 21.616], [5.426, 4.733, 17.498], [9.079, 5.451, 19.344], [5.462, 1.758, 23.189], [5.354, 7.236, 18.904], [3.712, 0.465, 23.554], [5.731, 1.941, 18.164], [7.213, 9.596, 22.086], [0.214, 4.351, 22.103], [1.961, 3.233, 21.807], [5.416, 7.718, 14.116], [7.211, 2.906, 23.623], [8.961, 1.758, 23.192], [8.964, 3.237, 21.811], [1.85, 1.792, 19.124], [3.27, 9.843, 16.538], [7.265, 4.682, 19.934], [7.213, 8.16, 23.62], [1.957, 0.51, 21.602], [8.968, 5.765, 21.622], [8.961, 0.511, 21.603], [1.966, 8.48, 21.799], [0.891, 6.846, 16.783], [0.212, 2.905, 23.625], [5.462, 0.507, 21.602], [3.132, 5.838, 14.966], [3.714, 4.348, 22.096], [4.228, 2.985, 16.94], [9.665, 4.299, 17.804], [5.465, 5.4, 19.421], [3.716, 8.162, 23.618], [9.233, 7.108, 16.527], [7.368, 1.378, 16.857], [1.934, 3.683, 19.3], [2.185, 9.272, 18.147], [3.771, 4.308, 19.917], [5.465, 7.012, 23.198], [7.734, 6.333, 17.759], [2.558, 4.239, 17.441], [8.581, 1.358, 18.55], [7.211, 0.464, 23.559], [3.717, 5.717, 23.571], [3.346, 1.266, 16.713], [3.659, 10.219, 20.05], [9.528, 10.25, 13.301], [3.715, 9.597, 22.082], [4.945, 9.827, 17.884], [4.59, 3.417, 15.142], [7.215, 5.717, 23.576], [8.818, 5.46, 15.464], [8.965, 8.483, 21.808], [10.1, 9.272, 17.279], [8.904, 10.086, 19.056], [5.464, 3.232, 21.804], [0.222, 5.718, 23.579], [1.961, 1.758, 23.19], [7.468, 3.29, 16.144], [5.431, 0.392, 19.471], [6.792, 5.21, 16.036], [9.316, 8.412, 14.966], [0.216, 9.599, 22.084], [0.209, 0.464, 23.559], [8.967, 7.015, 23.204], [10.28, 10.168, 15.423], [7.214, 4.351, 22.101], [4.568, 8.331, 15.896], [3.712, 2.906, 23.62], [0.219, 8.161, 23.618], [9.645, 3.581, 16.007], [4.232, 4.787, 14.11], [6.755, 9.264, 13.728], [9.9, 7.239, 18.799], [6.945, 7.374, 15.69], [1.658, 9.935, 15.346], [4.999, 7.367, 12.179], [6.12, 8.276, 17.377], [9.372, 1.421, 15.889], [5.699, 0.204, 13.988], [6.076, 0.694, 15.579], [1.882, 5.432, 16.078], [0.33, 9.761, 19.855], [7.075, 9.758, 19.938], [1.952, 0.107, 19.674], [7.634, 9.67, 17.403], [8.439, 8.841, 13.484], [0.826, 4.214, 15.407], [2.268, 8.797, 12.283], [0.777, 8.214, 18.128], [2.591, 0.979, 12.627]]}, "structure_after_r2SCAN": {"cell_angstrom": [10.5, 10.5, 29.0], "elements": "Si O O Si O O O O O O O O O O Si O O O O Si O Si O Si O O O Si O O Si O Si Si O O O O O Si O O Si Si Si Si Si O O O O O O Si Si O O O Si Si Si Si O O O O O O Si Si O O O O O Hf O O Hf Hf O O O Hf Hf O Hf O Hf O O Hf O O O O O O O O O O Hf Hf O Hf O Hf Hf Hf O O Hf O O O O O O O O Hf O O O O O O Hf O O Hf O Hf Hf O Hf O Hf Hf Hf O O O Zr Al O O O O O Zr O Al O Al O O Al O Al O O Al O", "tags": "011000001100101101111111010100100110011011101011111001101100001100000110122221121212221222111222221221211121111121112211121121211222111122212122111111111111111111111", "positions_angstrom": [[5.218, 5.362, 8.14], [2.48, 6.407, 11.114], [8.28, 4.248, 9.746], [4.324, 3.213, 6.251], [1.137, 1.319, 6.067], [6.629, 0.207, 6.27], [0.399, 10.289, 8.221], [4.559, 6.758, 7.581], [2.959, 4.17, 9.924], [4.246, 9.862, 13.702], [2.836, 3.386, 5.609], [2.194, 7.564, 6.797], [0.86, 8.47, 10.21], [7.838, 1.337, 8.387], [1.678, 3.316, 9.458], [9.61, 6.452, 10.141], [4.456, 1.588, 6.38], [7.015, 6.189, 11.045], [8.87, 5.062, 12.198], [9.467, 1.245, 12.348], [5.11, 5.738, 9.708], [4.651, 9.562, 9.534], [4.121, 10.192, 10.93], [6.747, 1.95, 11.85], [0.028, 6.51, 5.649], [8.872, 9.506, 9.516], [10.154, 7.907, 7.802], [1.542, 7.676, 11.474], [5.563, 3.87, 5.375], [4.366, 4.037, 7.674], [1.678, 2.264, 12.048], [4.326, 9.26, 6.428], [7.028, 4.199, 6.077], [9.59, 5.068, 9.273], [0.396, 6.966, 12.387], [3.38, 8.829, 8.793], [7.637, 2.713, 6.285], [5.739, 8.366, 9.832], [5.503, 1.48, 12.689], [1.472, 2.885, 6.346], [4.336, 4.811, 12.163], [6.175, 5.708, 14.047], [5.644, 6.964, 10.7], [0.607, 7.782, 6.479], [2.965, 4.863, 11.384], [0.201, 0.11, 6.6], [9.431, 6.569, 11.785], [6.616, 3.509, 11.476], [0.243, 2.102, 12.834], [8.089, 1.932, 12.815], [8.516, 7.782, 12.246], [1.792, 2.91, 7.937], [9.182, 0.542, 6.288], [7.625, 4.71, 11.156], [8.304, 0.53, 9.74], [9.522, 5.233, 7.698], [7.0, 0.807, 10.696], [1.579, 2.032, 10.445], [10.381, 8.952, 9.034], [7.81, 1.194, 6.785], [5.103, 0.162, 6.821], [3.623, 8.076, 7.368], [0.384, 4.234, 9.7], [9.486, 1.135, 10.733], [5.194, 0.178, 8.429], [0.514, 9.245, 5.765], [6.644, 5.122, 7.372], [0.252, 3.848, 5.873], [9.777, 5.136, 6.111], [3.317, 10.121, 12.342], [2.031, 3.827, 12.298], [8.309, 4.967, 5.389], [0.542, 4.571, 19.703], [5.804, 8.657, 21.486], [5.805, 5.938, 21.302], [2.307, 7.192, 22.884], [2.306, 5.939, 21.302], [5.813, 4.933, 17.179], [9.443, 5.647, 19.047], [5.802, 1.937, 22.875], [5.785, 7.437, 18.623], [4.052, 0.644, 23.24], [6.053, 2.204, 17.899], [7.553, 9.775, 21.772], [0.554, 4.53, 21.79], [2.301, 3.412, 21.493], [5.392, 7.699, 14.073], [7.55, 3.084, 23.31], [9.3, 1.937, 22.878], [9.303, 3.415, 21.497], [2.229, 2.041, 18.835], [3.486, 10.079, 16.229], [7.608, 4.879, 19.612], [7.552, 8.339, 23.306], [2.297, 0.689, 21.289], [9.307, 5.943, 21.308], [9.3, 0.69, 21.289], [2.305, 8.659, 21.486], [1.454, 7.15, 16.566], [0.551, 3.084, 23.311], [5.802, 0.686, 21.288], [3.708, 6.196, 14.69], [4.053, 4.527, 21.782], [4.547, 3.174, 16.671], [10.156, 4.754, 17.338], [5.815, 5.587, 19.096], [4.055, 8.341, 23.305], [9.885, 7.12, 16.329], [7.704, 1.679, 16.577], [2.273, 3.928, 18.991], [2.497, 9.615, 17.919], [4.113, 4.516, 19.613], [5.804, 7.191, 22.885], [8.239, 6.606, 17.454], [2.945, 4.513, 17.146], [8.88, 1.692, 18.334], [7.55, 0.642, 23.245], [4.057, 5.896, 23.257], [3.609, 1.494, 16.451], [4.011, 10.452, 19.77], [9.534, 10.353, 13.235], [4.054, 9.775, 21.768], [5.245, 10.1, 17.601], [4.761, 3.515, 14.851], [7.554, 5.896, 23.262], [9.178, 5.72, 15.084], [9.304, 8.662, 21.494], [10.361, 9.449, 17.142], [9.201, 10.415, 18.789], [5.804, 3.411, 21.491], [0.562, 5.896, 23.265], [2.3, 1.937, 22.877], [7.908, 3.565, 15.867], [5.767, 0.635, 19.164], [7.21, 5.469, 15.753], [9.49, 8.512, 14.907], [0.555, 9.777, 21.77], [0.549, 0.642, 23.246], [9.306, 7.194, 22.89], [10.422, 10.33, 15.273], [7.553, 4.529, 21.787], [4.728, 8.5, 15.839], [4.051, 3.085, 23.306], [0.558, 8.34, 23.304], [10.074, 3.872, 15.571], [4.611, 4.888, 13.836], [6.777, 9.337, 13.645], [10.448, 7.33, 18.639], [6.976, 7.526, 15.462], [1.786, 10.144, 15.166], [4.999, 7.44, 12.109], [6.439, 8.57, 17.127], [9.725, 1.682, 15.676], [5.801, 0.296, 13.884], [6.341, 0.987, 15.361], [2.408, 5.765, 15.821], [0.681, 9.943, 19.563], [7.395, 9.958, 19.62], [2.32, 0.353, 19.373], [7.947, 10.071, 17.109], [8.468, 8.9, 13.493], [1.244, 4.678, 15.082], [2.296, 8.851, 12.301], [1.105, 8.571, 18.069], [2.584, 1.048, 12.607]]}, "run_times": ["melt and quench of 2 cells with the learned potential PET-MAD, 64 runs (165 atoms): 2,112 to 6,407 s each on 4 vCPUs (AMD EPYC, Intel Xeon).", "r²SCAN relaxation, 128 runs (165 atoms): 99 to 1,020 s each on 16 vCPUs (AMD EPYC, Intel Xeon).", "HSE06 single point, 3 runs (165 atoms): 383 to 416 s each on 16 vCPUs (AMD EPYC)."]}